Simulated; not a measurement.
{"formula": "SrAuZn2Al", "space_group": "I4mm", "property": "plasma frequency and Fermi velocity", "method": {"name": "r²SCAN", "program": "The DFT code and BoltzTraP2 26.3.1", "known_error": "In our tests on 28 metals, its plasma frequencies missed the measured ones by 13% in the median and were mostly too high, most of all in the magnets Fe and FeSn, at 1.7 and 2.6 times the measured."}, "notes": ["BoltzTraP2 interpolated the bands from 180 irreducible k-points. The sums over the Fermi surface are at 300 K, without spin–orbit coupling. The plasma frequency is Drude's, unscreened. All electrons are taken to have one mean free path λ, which isn't calculated. Correlations that make electrons heavier are left out."], "values": {"plasma_frequency_eV": 5.34, "rms_fermi_velocity_1e5_m_per_s": 7.03, "resistivity_times_mean_free_path_1e-16_ohm_m2": 13.4, "lowest_plasma_frequency_eV": 5.34, "highest_plasma_frequency_eV": 5.35, "resistivity_times_mean_free_path_along_best_axis_1e-16_ohm_m2": 12.5, "resistivity_times_mean_free_path_along_worst_axis_1e-16_ohm_m2": 15.6}, "structure": {"cell": {"a": 4.472, "c": 10.516}, "sites": [["Sr", "2a", 0, 0, 0], ["Au", "2a", 0, 0, 0.3876], ["Zn", "4b", 0, 0.5, 0.25], ["Al", "2a", 0, 0, 0.6276]], "relaxed_in": "r²SCAN", "starting_structure": "a calculated one from the Open Quantum Materials Database"}, "ground_state": {"method": "r²SCAN", "program": "dft", "energy_above_hull_meV_per_atom": 64, "magnetic_order": "none"}, "notes_on_the_results": {"notes": ["The plasma frequency is 5.35 eV in the ab plane and 5.34 along c, with a root mean square of 5.34. On their own k-mesh, these sums have 0.47 states per eV and atom at the Fermi level.", "The resistivity times λ is 12.5 × 10⁻¹⁶ Ω m² in the ab plane and 15.6 along c, with a harmonic mean of 13.4."]}, "run_times": {"this_property": ["r²SCAN single point with band energies, 3 runs (5 atoms, 512 k-points): from 21 s (bands at 89 k-points) to 38 s (bands at 320 k-points) on 4 vCPUs (AMD EPYC), summing to 86 s.", "BoltzTraP2, band interpolation and Boltzmann transport, 2 runs (5 atoms, 4 bands): 11 s (89 irreducible k-points) and 11 s (180 irreducible k-points) on 4 vCPUs (AMD EPYC).", "Together these used 7.2 vCPU-minutes."]}}